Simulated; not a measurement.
{"formula": "NiZn", "space_group": "Pm-3m", "property": "magnetic moments under pressure", "method": {"name": "r²SCAN, from cells of slightly less and more volume with the shape and atoms relaxed, at 0 K", "program": "dft", "known_error": "In our tests of r²SCAN on three strongly magnetic metals, the net moment's fall with pressure was within 12% of the measured one in two of them, but three times too small in YFe₂, and in 29 crystals whose d ln m/d ln V was 1 or more, another meta-GGA found no magnetic order in half, and typically differed by a factor of two in the rest."}, "notes": ["The remaining notes are on the crystal's structure and ground state.", "A real form can lie above another if it is made at high pressure or temperature. DFT can also misrank two forms, as r²SCAN puts rutile above anatase, and hcp Co above bcc."], "caution": "The crystal's structure or ground state is in some doubt; see the notes after the results.", "structure": {"cell": {"a": 2.85}, "sites": [["Ni", "1a", 0, 0, 0], ["Zn", "1b", 0.5, 0.5, 0.5]], "relaxed_in": "r²SCAN", "starting_structure": "a calculated one from the Materials Project"}, "values": {"log_moment_slope_with_log_volume": 2.46, "hydrostatic_bulk_modulus_GPa": 169}, "ground_state": {"method": "r²SCAN", "program": "dft", "energy_above_hull_meV_per_atom": 11, "magnetic_order": "ferromagnetic", "kind_of_order_is_decided_in_this_method": false}, "notes_on_the_results": {"notes": ["With 2% less and more volume (steps of 0.02 in ln V), and the shape and atoms relaxed, in the same magnetic order, the pressure changes by +3.54 and −3.21 GPa, which is a bulk modulus of 169 GPa.", "The integral of the spin density's size, which is 0.12 μB per atom, changes by −5.02% when squeezed and by +4.84% when stretched, so d ln m/d ln V is 2.46. The net moment changes by −0.008 and +0.007 μB per formula unit.", "The remaining notes are on the crystal's structure and ground state.", "The crystal lies 11 meV per atom above another structure of this formula, a measured one (COD 1538139) in space group P4/mmm.", "The magnetic order is undecided, since the lowest states are too close to rank with confidence. DFT often gives a metal weak moments that the real one lacks, so this one's may not be real."]}, "run_times": {"this_property": ["r²SCAN relaxation in a fixed cell, 3 runs (2 atoms, 9,826 k-points, spin-polarised, 1 step): 13 to 14 s each on 4 vCPUs (AMD EPYC), summing to 41 s."]}}